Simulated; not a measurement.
{"formula": "Ba2Pt4Ga3Bi", "space_group": "P-4m2", "property": "electric field gradients and quadrupole couplings", "method": {"name": "r²SCAN", "program": "dft", "known_error": "These runs use's own PAW data, which differ from the ground state's."}, "notes": ["Spin–orbit coupling is left out, which can move the gradients at and beside Pt and Bi. In our tests it moved some heavy elements' by next to nothing, and Bi's in Bi₂Se₃ by over half."], "values": {"sites": {"Ba": {"Vzz_1e21_V_per_m2": 3.03, "asymmetry": 0.3, "isotope": "137Ba", "quadrupole_coupling_size_MHz": 17.3, "highest_NQR_line_MHz": 8.78}, "Pt1": {"Vzz_1e21_V_per_m2": 24.1, "asymmetry": 0.0}, "Pt2": {"Vzz_1e21_V_per_m2": 24.6, "asymmetry": 0.0}, "Pt3": {"Vzz_1e21_V_per_m2": 17.4, "asymmetry": 0.66}, "Ga1": {"Vzz_1e21_V_per_m2": -2.19, "asymmetry": 0.0, "isotope": "69Ga", "quadrupole_coupling_size_MHz": 9.06, "highest_NQR_line_MHz": 4.53}, "Ga2": {"Vzz_1e21_V_per_m2": -4.9, "asymmetry": 0.1, "isotope": "69Ga", "quadrupole_coupling_size_MHz": 20.3, "highest_NQR_line_MHz": 10.2}, "Bi": {"Vzz_1e21_V_per_m2": -26.9, "asymmetry": 0.0, "Vzz_axis": "along c", "isotope": "209Bi", "quadrupole_coupling_size_MHz": 274, "highest_NQR_line_MHz": 45.7}}}, "structure": {"cell": {"a": 4.623, "c": 10.416}, "sites": [["Ba", "2g", 0, 0.5, 0.2383], ["Pt", "1a", 0, 0, 0], ["Pt", "1b", 0.5, 0.5, 0], ["Pt", "2g", 0, 0.5, 0.6426], ["Ga", "1c", 0.5, 0.5, 0.5], ["Ga", "2g", 0, 0.5, 0.8879], ["Bi", "1d", 0, 0, 0.5]], "relaxed_in": "r²SCAN", "starting_structure": "a calculated one from the Alexandria database"}, "ground_state": {"method": "r²SCAN", "program": "dft", "energy_above_hull_meV_per_atom": 89, "magnetic_order": "none"}, "notes_on_the_results": {"notes": ["The gradients are for atoms at rest. Vzz is the tensor's principal value of largest size. A coupling is the size of eQVzz/h, for the isotope's tabulated quadrupole moment Q (Stone, IAEA, INDC(NDS)-0833, 2021, and for Bi arXiv:2503.19488). A site's number counts its element's sites in the structure's order.", "By Löwdin's projections in the DFT code, Bi's p orbital along the axis of Vzz holds 1.12 electrons, and the two across it 1.01 each on average. These counts move charge from anions to cations, so they compare only between sites with like neighbours, and to about 0.03 electron. In our tests an imbalance of under 0.2 electron followed the gradient poorly.", "The gradient at Pt1, Pt2 and Pt3 is what is left of large parts that cancel.", "At Ba, Pt1, Pt2, Pt3, Ga1 and Ga2, a coarser mesh of k-points may change the gradient by up to a quarter, or by 0.04 × 10²¹ V/m² where it is small.", "We haven't compared a gradient at Pt1, Pt2 and Pt3 with measurement, so the known error doesn't cover it."]}, "run_times": {"this_property": ["r²SCAN single point with electric field gradients (10 atoms, 1,800 k-points): 2.6 min on 4 vCPUs (Intel Xeon).", "r²SCAN single point with electric field gradients on a coarser k-mesh as a check (10 atoms, 800 k-points): 87 s on 4 vCPUs (Intel Xeon).", "r²SCAN single point (10 atoms, 384 k-points): 42 s on 4 vCPUs (AMD EPYC).", "Together these used 19 vCPU-minutes."]}}